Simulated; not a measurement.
{"material": "amorphous Sb₂₇Se₇₃", "family": "selector and phase-change alloys", "design": {"base": "Se", "second": "Sb", "second_percent": 27, "third": null, "third_percent": 0, "fourth": null, "fourth_percent": 0}, "nominal_atomic_percent": {"Sb": 27.0, "Se": 73.0}, "method": "One cell of this glass, which learned potentials quenched from the melt and DFT then relaxed. One cell's values scatter about the glass's. The melts were cooled under a load, which was chosen to bring six trial glasses near their measured densities. So fast a quench leaves more disorder than a real glass has, and the composition may really crystallise or unmix. VASP then calculated the cells in r²SCAN+rVV10 at one k-point, without spin. A learned potential proposes how the ions follow a strain or a field, and directions in which it slides are pinned. That can leave one cell's modulus a fifth too high. The moduli are Voigt's averages, an upper bound. Neighbours are counted within 0.4 Å of the sum of their covalent radii but not across four-membered rings, and their means are over the atoms. The mean bond length averages each kind of bond's median. The formation energy is from the elements' crystals and molecules, with no correction. The electrons' responses are plain r²SCAN's. The spectrum is of independent electrons on a finer mesh, with the empty bands raised by HSE06's shift. Tauc's line is fitted where α is 100,000 to 400,000 per cm. The index is at 1550 nm, from that spectrum alone. The index leaves out the defects' absorption, below the Tauc gap or under 0.25 eV in r²SCAN. A nearly gapless cell's index can be a fifth from the others'.", "check_against_measurements": {"summary": "Against measurements on chalcogenide films and glasses, this method's mean error, and its root-mean-square error in a change, were: density 3% low and 4% (32 cases, and 1 with no value); Young's modulus 14% low and 20% (32 cases); index 7% high and 11% (18 cases); dielectric constant κ 4% high and 24% (8 cases, and 2 with no value); Tauc gap 22% low and 29% (27 cases). Over amorphous materials of all sorts, they were 1% high and 2% for 50 bond lengths, and 1% high and 13% for 53 coordination numbers. Between like materials the Tauc gap did no better than predicting no change. There were too few cases to judge dielectric constant κ. No formation energy or thermal conductivity was compared.", "properties": {"density": {"bar": "met", "least_change_taken_as_resolved": "10%"}, "Young's modulus": {"bar": "missed, with an error in a change of 20%, against a bar of 13% and 44% for predicting no change", "least_change_taken_as_resolved": "22%"}, "refractive index": {"bar": "missed, with an error in a change of 11%, against a bar of 3.5% and 22% for predicting no change", "least_change_taken_as_resolved": "13%"}, "mean bond length": {"bar": "missed, with an error in a change of 2.7% among films, against a bar of 2% and 22% for predicting no change", "least_change_taken_as_resolved": "4%"}, "mean coordination number": {"bar": "missed, with an error in a change of 13% (15% among films), against a bar of 10% and 69% for predicting no change", "least_change_taken_as_resolved": "17%"}}, "failed": {"Tauc gap, between like materials": "an error in a change of 29%, against a bar of 9% and 24% for predicting no change"}}, "atoms_in_the_cell": {"Sb": 26, "Se": 71}, "density_g_per_cm3": 4.93, "youngs_modulus_gpa": 16.407, "mean_bond_length_angstrom": 2.578, "formation_energy_ev_per_atom": -0.076, "bulk_modulus_gpa": 14.587, "shear_modulus_gpa": 6.25, "failures": [], "structure_from_the_learned_potential": {"cubic_cell_side_angstrom": 13.963, "positions_angstrom": {"Sb": [[9.696, 12.11, 9.919], [13.169, 0.362, 10.845], [11.925, 4.906, 6.118], [1.662, 11.539, 12.058], [1.46, 6.281, 4.553], [1.409, 12.371, 8.162], [12.985, 2.128, 3.129], [8.885, 9.742, 1.101], [13.799, 7.089, 13.353], [3.793, 9.493, 9.435], [13.136, 1.351, 7.031], [6.74, 13.096, 7.669], [7.248, 1.952, 2.118], [11.748, 10.444, 3.507], [2.989, 1.673, 12.684], [1.121, 13.034, 4.371], [10.89, 13.086, 0.145], [2.328, 2.513, 8.879], [10.969, 6.748, 10.764], [11.742, 6.501, 2.169], [3.9, 8.353, 13.195], [1.037, 13.74, 0.606], [4.055, 5.948, 7.842], [8.266, 3.442, 5.113], [3.201, 9.727, 5.561], [10.463, 2.976, 9.591]], "Se": [[8.923, 7.981, 7.06], [7.916, 2.302, 9.044], [4.142, 11.642, 7.946], [9.185, 2.56, 0.516], [11.004, 9.067, 6.573], [13.378, 2.867, 9.442], [1.566, 1.442, 2.558], [3.922, 12.391, 4.498], [10.644, 4.082, 3.963], [10.476, 0.728, 10.982], [4.902, 2.6, 8.145], [1.217, 5.751, 11.57], [12.412, 9.018, 8.43], [4.933, 5.613, 5.379], [2.312, 7.96, 7.324], [1.664, 4.78, 7.789], [1.844, 0.648, 6.65], [0.275, 11.709, 2.108], [4.777, 2.77, 0.411], [12.054, 9.016, 1.386], [1.505, 9.143, 13.838], [3.868, 12.708, 0.915], [9.379, 12.851, 7.123], [11.839, 4.875, 12.579], [2.128, 13.821, 10.565], [8.606, 0.304, 13.896], [12.865, 6.751, 8.876], [7.094, 2.122, 11.227], [3.118, 7.008, 10.964], [7.854, 4.189, 12.042], [10.482, 2.299, 7.094], [7.073, 4.389, 3.001], [9.459, 11.47, 12.709], [8.102, 8.807, 11.754], [12.405, 0.019, 4.592], [9.413, 5.712, 7.263], [3.793, 3.397, 10.941], [4.65, 10.451, 11.869], [4.611, 13.908, 2.87], [13.019, 11.9, 12.112], [12.221, 8.624, 11.983], [7.421, 7.508, 0.588], [0.141, 3.379, 5.113], [7.137, 12.458, 10.151], [12.682, 12.993, 8.475], [10.172, 5.819, 0.03], [9.419, 9.214, 9.891], [8.549, 1.027, 4.186], [1.156, 5.353, 2.076], [9.23, 9.202, 3.74], [6.015, 8.153, 7.796], [3.454, 6.073, 1.829], [9.635, 6.871, 3.662], [6.137, 7.673, 2.522], [5.823, 8.874, 5.589], [10.042, 12.17, 2.489], [13.147, 1.596, 13.567], [13.002, 7.118, 4.885], [1.222, 10.037, 9.99], [3.848, 3.622, 4.816], [4.336, 5.023, 13.935], [6.806, 11.182, 1.762], [0.543, 10.936, 5.967], [2.157, 8.561, 3.459], [4.99, 9.684, 2.014], [7.199, 5.495, 10.107], [0.767, 3.289, 13.106], [5.027, 13.649, 13.137], [6.286, 7.423, 11.006], [7.811, 11.114, 6.412], [5.219, 2.047, 5.858]]}}, "structure_relaxed_by_dft": {"cubic_cell_side_angstrom": 14.35, "positions_angstrom": {"Sb": [[10.125, 12.751, 10.442], [13.948, 0.425, 11.082], [12.22, 5.054, 6.31], [1.987, 11.779, 12.155], [1.433, 6.445, 4.778], [1.557, 12.665, 8.241], [13.538, 2.32, 3.501], [8.964, 9.941, 1.074], [0.09, 7.525, 13.785], [3.803, 9.685, 9.412], [13.654, 1.319, 7.346], [7.049, 13.599, 8.243], [7.218, 2.011, 2.502], [11.997, 10.663, 3.478], [3.044, 1.627, 13.078], [1.078, 13.518, 4.45], [10.846, 13.396, 0.278], [2.747, 2.788, 9.033], [11.551, 7.283, 11.038], [12.148, 6.668, 2.262], [4.125, 8.351, 13.156], [0.505, 14.017, 0.549], [4.146, 6.289, 7.837], [8.648, 3.594, 5.385], [3.064, 9.958, 5.546], [10.739, 2.757, 9.824]], "Se": [[9.223, 8.541, 7.182], [8.233, 2.246, 9.325], [4.196, 11.863, 8.03], [9.055, 2.363, 0.697], [11.269, 9.68, 6.575], [14.119, 2.757, 9.612], [1.575, 1.438, 2.872], [3.741, 12.726, 4.085], [11.0, 4.114, 4.177], [10.932, 0.73, 11.479], [5.295, 3.653, 8.47], [1.291, 5.931, 12.13], [12.673, 9.684, 8.481], [4.698, 5.799, 5.291], [2.183, 8.284, 7.336], [1.84, 5.078, 8.247], [2.045, 0.511, 6.657], [0.119, 12.083, 2.279], [4.774, 2.827, 0.403], [12.366, 9.168, 1.402], [1.876, 9.433, 14.061], [3.751, 12.788, 0.332], [9.524, 13.319, 7.393], [12.459, 4.714, 13.181], [2.238, 14.148, 10.669], [8.562, 0.168, 14.313], [13.096, 7.413, 8.899], [7.303, 2.352, 11.488], [3.014, 7.134, 11.068], [8.321, 4.359, 12.222], [10.951, 1.94, 7.394], [7.366, 4.474, 3.291], [10.135, 11.586, 12.94], [8.349, 8.96, 11.972], [12.878, 0.088, 4.695], [9.532, 6.252, 7.02], [3.633, 3.466, 11.414], [4.942, 10.422, 11.822], [4.275, 14.084, 2.343], [13.873, 12.353, 12.941], [12.912, 9.031, 12.317], [7.67, 7.709, 0.481], [0.095, 3.497, 5.711], [7.536, 12.9, 10.692], [13.168, 13.341, 9.059], [10.727, 5.648, 0.168], [9.961, 9.248, 10.301], [8.613, 1.125, 4.527], [1.294, 5.301, 2.328], [9.495, 9.294, 3.664], [6.204, 8.615, 7.627], [3.561, 6.122, 1.918], [9.915, 6.984, 3.617], [6.3, 7.77, 2.41], [5.609, 8.957, 5.404], [10.192, 12.402, 2.614], [12.749, 1.326, 0.376], [13.266, 7.167, 5.105], [1.244, 10.36, 10.104], [3.966, 3.557, 5.135], [4.328, 5.096, 14.342], [6.908, 11.299, 1.955], [0.368, 11.465, 6.025], [1.999, 8.652, 3.54], [5.137, 9.736, 1.85], [8.064, 5.75, 10.312], [13.957, 3.485, 0.141], [4.959, 14.119, 13.202], [6.716, 7.563, 10.905], [7.994, 11.488, 7.071], [5.647, 2.536, 6.412]]}}, "run_times": ["melt and quench on a learned NEP in LAMMPS, and an anneal on PET-MAD-S 1.6, 6 runs (97 to 103 atoms): 683 to 880 s each on 4 vCPUs (Intel Xeon).", "r²SCAN+rVV10 relaxation in VASP, 6 runs (97 to 103 atoms): 766 to 1,634 s each on 16 vCPUs (AMD EPYC, Intel Xeon).", "a step, with no result, 4 runs: 73 to 148 s each on 16 vCPUs (AMD EPYC, Intel Xeon).", "r²SCAN+rVV10 elastic constants in VASP, 6 runs (97 to 103 atoms): 777 to 1,485 s each on 16 vCPUs (AMD EPYC, Intel Xeon).", "HSE06 levels in VASP, 4 runs (97 to 103 atoms): 166 to 313 s each on 16 vCPUs (AMD EPYC, Intel Xeon).", "r²SCAN optical spectrum in VASP, 4 runs (97 to 103 atoms): 617 to 1,154 s each on 16 vCPUs (AMD EPYC, Intel Xeon)."]}